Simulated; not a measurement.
{"formula": "RbMgGaF6", "space_group": "Imma", "property": "electric field gradients and quadrupole couplings", "method": {"name": "r²SCAN", "program": "dft", "known_error": "In our tests on 74 crystals, 83 quadrupole couplings of various elements lay typically 10% from the measured ones, and within 25% four times in five, though small ones can be far off."}, "notes": ["The gradients are for atoms at rest. Vzz is the tensor's principal value of largest size. A coupling is the size of eQVzz/h, for the isotope's tabulated quadrupole moment Q (Stone, IAEA, INDC(NDS)-0833, 2021). A site's number counts its element's sites in the structure's order.", "The remaining notes are on the crystal's structure and ground state.", "The gap of a halide in r²SCAN is typically 25 to 35% too narrow, by our tests."], "values": {"sites": {"Rb": {"Vzz_1e21_V_per_m2": -0.82, "asymmetry": 0.0, "isotope": "87Rb", "quadrupole_coupling_size_MHz": 2.64, "highest_NQR_line_MHz": 1.32}, "Mg": {"Vzz_1e21_V_per_m2": -1.37, "asymmetry": 0.19, "isotope": "25Mg", "quadrupole_coupling_size_MHz": 6.62, "highest_NQR_line_MHz": 1.97}, "Ga": {"Vzz_1e21_V_per_m2": 4.88, "asymmetry": 0.16, "Vzz_axis": "towards a neighbouring F", "isotope": "69Ga", "quadrupole_coupling_size_MHz": 20.2, "highest_NQR_line_MHz": 10.1}, "F1": {"Vzz_1e21_V_per_m2": 3.02, "asymmetry": 0.71}, "F2": {"Vzz_1e21_V_per_m2": 10.9, "asymmetry": 0.36}, "F3": {"Vzz_1e21_V_per_m2": 9.13, "asymmetry": 0.29}}}, "structure": {"cell": {"a": 7.149, "b": 7.233, "c": 10.163}, "sites": [["Rb", "4e", 0, 0.25, 0.6093], ["Mg", "4c", 0.25, 0.25, 0.25], ["Ga", "4a", 0, 0, 0], ["F", "4e", 0, 0.25, 0.3236], ["F", "4e", 0, 0.25, 0.9352], ["F", "16j", 0.1882, 0.0508, 0.1222]], "relaxed_in": "r²SCAN", "starting_structure": "a calculated one from the Alexandria database"}, "ground_state": {"method": "r²SCAN", "program": "dft", "energy_above_hull_meV_per_atom": 0, "magnetic_order": "none"}, "notes_on_the_results": {"notes": ["By Löwdin's projections, Ga's p orbital along the axis of Vzz holds 0.37 electrons, and the two across it 0.38 each on average. These counts move charge from anions to cations, so they compare only between sites with like neighbours, and to about 0.03 electron. In our tests an imbalance of under 0.2 electron followed the gradient poorly."]}, "run_times": {"this_property": ["r²SCAN single point with electric field gradients (18 atoms, 144 k-points): 23 s on 4 vCPUs (Intel Xeon).", "r²SCAN single point (18 atoms, 144 k-points): 33 s on 4 vCPUs (Intel Xeon).", "Together these used 3.7 vCPU-minutes."]}}